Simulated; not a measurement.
{"formula": "C14H14N6O", "space_group": "Cc", "property": "relaxed structure and formation energy", "method": {"name": "r²SCAN+rVV10", "program": "dft", "known_error": "On molecular and organic crystals with hydrogen in our tests, none with a Hubbard U, it put 14 formation energies 0.1 eV per atom below their measured enthalpies, and made volumes 5% too small, on average. Its competing phases and elements may have used any of our builds. Put on one zero, their energies agreed within 0.13 meV per atom in nine of ten, but about one magnetic run in fifty ended in another state."}, "notes": ["The hull is built from a list of measured and predicted phases of these elements, in the same method. Most of those were relaxed by a learned potential and then loosely by DFT, which in a few left the potential's cell as it was.", "The formation energy leaves out zero-point energy, which matters with so much hydrogen.", "The cohesive energy is relative to free atoms, and not to free molecules.", "An organic compound can lie far above the hull and still keep, since its bonds change only over high barriers.", "The groups are judged by their atoms' distances, and leave out bonds to metals.", "A label such as C1 counts that element's sites, in the structure's order.", "The formation energy is relative to graphite, H₂ molecules, O₂ molecules and N₂ molecules.", "Our list of phases has no other structure of this formula, so none was compared.", "In a crystal of molecules, the gap in r²SCAN+rVV10 was typically 35 to 45% narrower than by G₀W₀ in our tests."], "values": {"formation_energy_eV_per_atom": 0.087, "energy_above_hull_meV_per_atom": 360, "cohesive_energy_eV_per_atom": 4.83, "band_gap_eV": 4.86, "gap_is_direct": false, "least_direct_gap_eV": 4.93, "density_g_per_cm3": 1.41, "volume_Å3_per_atom": 9.48, "magnetic_order": "none", "covalent_groups_of_non_metals_per_formula_unit": {"C14H14N6O": 1}, "dimensions_of_bonding": 0, "is_polar": true, "nearest_neighbours_Å": {"C–H": 1.07, "C–C": 1.2, "C–N": 1.33, "N–N": 1.35, "C–O": 1.41}, "neighbours": {"C1": "2 C at 1.20 and 1.46 Å (174° apart)", "C2, C5, C7, C8, C10 and C13": "1 H at 1.08 Å, 1 N at 1.33 to 1.36 Å and 1 C at 1.37 to 1.41 Å (N–C–C 106 to 112°)", "C3": "1 H at 1.07 Å and 1 C at 1.20 Å", "C4, C6 and C11": "1 H at 1.07 to 1.08 Å and 2 C at 1.37 to 1.41 Å (C–C–C 105°)", "C9": "3 N (2 at 1.45 and 1 at 1.46 Å) and 1 C at 1.53 Å", "C12 and C14": "2 H at 1.09 to 1.10 Å (108 to 109° apart), 1 O at 1.41 to 1.44 Å and 1 C at 1.46 to 1.53 Å (O–C–C 111°)", "H1, H2, H3, H4, H5, H6, H7, H8, H9, H10, H11, H12, H13 and H14": "1 C at 1.07 to 1.10 Å", "O": "2 C at 1.41 and 1.44 Å (110° apart)", "N1, N4 and N6": "1 C at 1.33 Å and 1 N at 1.35 to 1.36 Å (C–N–N 104°)", "N2, N3 and N5": "1 N at 1.35 to 1.36 Å and 2 C at 1.35 to 1.46 Å"}, "lowest_mixture_of_other_formulas": [{"formula": "C", "share_of_atoms": 0.357}, {"formula": "NH3", "space_group": "P2_13", "share_of_atoms": 0.343, "formation_energy_eV_per_atom": -0.365, "structure_is_from": "the Materials Project"}, {"formula": "NH4CH2O2N", "space_group": "Ibam", "share_of_atoms": 0.157, "formation_energy_eV_per_atom": -0.731, "structure_is_from": "the Materials Project"}, {"formula": "C3H6N6", "space_group": "P2_1/c", "share_of_atoms": 0.143, "formation_energy_eV_per_atom": -0.23}], "energy_above_that_mixture_meV_per_atom": 360}, "structure": {"cell": {"a": 13.181, "b": 12.17, "c": 8.372, "beta": 98.69}, "sites": [["C", "4a", 0, 0.0104, 0], ["C", "4a", 0.0383, 0.3301, 0.2901], ["C", "4a", 0.0652, 0.0362, 0.4391], ["C", "4a", 0.0609, 0.4431, 0.2867], ["C", "4a", 0.1244, 0.2797, 0.8722], ["C", "4a", 0.1275, 0.2618, 0.711], ["C", "4a", 0.1512, 0.4495, 0.224], ["C", "4a", 0.2325, 0.2603, 0.6973], ["C", "4a", 0.2619, 0.6932, 0.6148], ["C", "4a", 0.2688, 0.1003, 0.1401], ["C", "4a", 0.3058, 0.0307, 0.2649], ["C", "4a", 0.3528, 0.3862, 0.1342], ["C", "4a", 0.3556, 0.1, 0.3867], ["C", "4a", 0.4139, 0.4426, 0.5673], ["H", "4a", 0.0181, 0.5109, 0.325], ["H", "4a", 0.061, 0.2853, 0.9393], ["H", "4a", 0.0634, 0.2516, 0.6162], ["H", "4a", 0.1208, 0.0779, 0.3807], ["H", "4a", 0.1975, 0.4818, 0.6976], ["H", "4a", 0.2232, 0.0856, 0.0243], ["H", "4a", 0.2677, 0.2486, 0.59], ["H", "4a", 0.2982, 0.0575, 0.7668], ["H", "4a", 0.3755, 0.4028, 0.2626], ["H", "4a", 0.3875, 0.3669, 0.504], ["H", "4a", 0.3957, 0.0784, 0.5048], ["H", "4a", 0.4156, 0.3435, 0.0886], ["H", "4a", 0.4364, 0.423, 0.6954], ["H", "4a", 0.4734, 0.2103, 0.8302], ["O", "4a", 0.3276, 0.484, 0.0472], ["N", "4a", 0.1094, 0.2698, 0.2343], ["N", "4a", 0.1782, 0.3445, 0.1952], ["N", "4a", 0.2236, 0.2883, 0.9447], ["N", "4a", 0.2912, 0.2761, 0.8394], ["N", "4a", 0.2985, 0.2029, 0.1891], ["N", "4a", 0.3504, 0.2048, 0.3413]], "relaxed_in": "r²SCAN+rVV10", "before_relaxation": {"source": "a measured one from the Crystallography Open Database", "space_group": "Cc", "cell": {"a": 13.295, "b": 12.453, "c": 8.545, "beta": 97.92}, "sites": [["C", "4a", 0, 0.0064, 0], ["C", "4a", 0.0462, 0.3287, 0.2981], ["C", "4a", 0.0657, 0.0348, 0.4416], ["C", "4a", 0.0692, 0.437, 0.2954], ["C", "4a", 0.1322, 0.2802, 0.884], ["C", "4a", 0.1367, 0.262, 0.7285], ["C", "4a", 0.1575, 0.4437, 0.2324], ["C", "4a", 0.2394, 0.2561, 0.7155], ["C", "4a", 0.2672, 0.6961, 0.6228], ["C", "4a", 0.274, 0.102, 0.1524], ["C", "4a", 0.3119, 0.0359, 0.2731], ["C", "4a", 0.3566, 0.3812, 0.1382], ["C", "4a", 0.3609, 0.1039, 0.3888], ["C", "4a", 0.4141, 0.4496, 0.5688], ["H", "4a", 0.0311, 0.4947, 0.3304], ["H", "4a", 0.0724, 0.2883, 0.9325], ["H", "4a", 0.0812, 0.2548, 0.6462], ["H", "4a", 0.1185, 0.0679, 0.3946], ["H", "4a", 0.1934, 0.4927, 0.7137], ["H", "4a", 0.2349, 0.0811, 0.0556], ["H", "4a", 0.2653, 0.2438, 0.6188], ["H", "4a", 0.3063, 0.0401, 0.7775], ["H", "4a", 0.3775, 0.3985, 0.251], ["H", "4a", 0.3923, 0.3813, 0.5153], ["H", "4a", 0.3946, 0.0796, 0.4878], ["H", "4a", 0.4147, 0.3467, 0.0971], ["H", "4a", 0.4355, 0.434, 0.6821], ["H", "4a", 0.488, 0.1996, 0.8368], ["O", "4a", 0.3301, 0.4767, 0.0531], ["N", "4a", 0.1146, 0.2697, 0.2406], ["N", "4a", 0.1837, 0.3423, 0.2019], ["N", "4a", 0.2292, 0.2846, 0.9569], ["N", "4a", 0.2972, 0.2696, 0.8529], ["N", "4a", 0.3023, 0.2029, 0.1963], ["N", "4a", 0.3552, 0.2062, 0.3454]]}}, "measured": ["Measured at 150 K: a = 13.295 Å, b = 12.453 Å, c = 8.545 Å and β = 97.92° (New Journal of Chemistry, 2005; COD 7050052). The relaxed volume is 5.3% smaller. In the measured cell, the relaxed fractional coordinates put every atom but H within 0.12 Å of its measured place, and every H within 0.24 Å. A measured place of H is often rough, above all where it was found with X-rays, which hardly see H and put it too near the atom that it is bonded to. One C atom's nearest C in the measured crystal lies at 1.18 Å, and in the relaxed one those two lie 1.21 Å apart. Either the calculation or the measurement may be at fault, since published coordinates are often much less sure than the cell."], "notes_on_the_results": {"notes": ["DFT reaches this structure both by itself and after a learned potential has taken the relaxation's first steps. No distortion of lower symmetry was looked for, except any that an order of spins or orbitals brings, so the crystal may be unstable against one.", "Its volume ends 5% smaller than in the measured structure from which it began. The calculation leaves out thermal and zero-point expansion.", "The strongest bonds, judged by their lengths, form separate C₁₄H₁₄ON₆ groups, and the shortest contact between those is H–H at 2.05 Å. Between atoms other than H it is C–C at 3.38 Å.", "No moments survive from a start with parallel spins.", "The band gap is indirect, from Γ to the zone-boundary point k = (1, 0, 0). The least direct gap lies at the zone-boundary point k = (0.5, 0.5, 0). Here k is in the reciprocal axes of the conventional cell."]}, "run_times": {"relaxation_and_ground_state": ["The learned potential PET-MAD, first guess at the structure, which DFT may not use (70 atoms): 73 s on 4 vCPUs (AMD EPYC).", "r²SCAN+rVV10 single point, 2 runs (70 atoms, 18 k-points, spin-polarised): 15 to 28 s each on 16 vCPUs.", "r²SCAN+rVV10 relaxation, 4 runs (70 atoms): from 20 s (12 k-points, 5 steps) to 63 s (12 k-points, 15 steps) on 16 vCPUs, summing to 2.7 min.", "r²SCAN+rVV10 single point with band energies, 2 runs (70 atoms, 18 k-points): 21 s (bands at 45 k-points) and 38 s (bands at 17 k-points) on 16 vCPUs.", "Together these used 75 vCPU-minutes."]}}